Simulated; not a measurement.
{"formula": "BaCuSeF", "space_group": "P4/nmm", "property": "relaxed structure and ground state", "method": {"name": "B3LYP", "program": "dft", "in_general": "The crystal is relaxed with density functional theory in a plane-wave PAW code, using B3LYP, a hybrid functional that was fitted to molecules, with a fifth of exact exchange, with spin. DFT starts from a learned potential's guess (PET-MAD or PET-OMat) where that lies near the starting structure, and from the starting structure too where the guess goes far. A few collinear magnetic orders are tried wherever a moment survives, and the relaxation keeps the starting symmetry unless such an order lowers it. All this is at 0 K, for perfectly ordered crystals, without zero-point energy, spin–orbit coupling, a Hubbard U or long-range dispersion forces. Here r²SCAN relaxes each crystal first and searches its magnetic orders. B3LYP then relaxes it again on a coarser k-mesh, and its energy is corrected to the usual mesh by the change that r²SCAN shows between the two. In HSE06, where we tested it, that leaves an error of about 2 meV per atom in an insulator, and up to 20 in a metal. Where both functionals give a crystal no moments and a gap of over 0.15 eV, and r²SCAN shows that the coarser mesh displaces its structure, that is corrected in the same way."}, "structure": {"origin_choice": 2, "cell": {"a": 4.31, "c": 9.378}, "sites": [["Ba", "2c", 0.25, 0.25, 0.3329], ["Cu", "2a", 0.75, 0.25, 0], ["Se", "2c", 0.25, 0.25, 0.8455], ["F", "2b", 0.75, 0.25, 0.5]], "relaxed_in": "B3LYP", "starting_structure": "a calculated one from the Materials Project", "before_relaxation": {"space_group": "P4/nmm", "origin_choice": 2, "cell": {"a": 4.264, "c": 9.247}, "sites": [["Ba", "2c", 0.25, 0.25, 0.3276], ["Cu", "2a", 0.75, 0.25, 0], ["Se", "2c", 0.25, 0.25, 0.8488], ["F", "2b", 0.75, 0.25, 0.5]]}}, "values": {"volume_Å3_per_atom": 21.77, "density_g_per_cm3": 5.7, "formation_energy_eV_per_atom": -2.292, "band_gap_eV": 2.79, "least_direct_gap_eV": 2.79, "magnetic_order": "none"}, "notes_on_the_results": {"notes": ["Relaxed BaCuSeF: space group P4/nmm, 8 atoms in the primitive cell, 21.77 Å³ per atom, 5.70 g/cm³", "Neighbours: Ba has 4 F at 2.66 Å and 4 Se at 3.48 Å [BaF₄Se₄ square antiprism]. Cu has 4 Se at 2.60 Å and 4 Cu at 3.05 Å [CuSe₄ tetrahedron]. Se has 4 Cu at 2.60 Å and 4 Ba at 3.48 Å. F has 4 Ba at 2.66 Å. The shortest Ba–Cu distance is 3.79 Å.", "Formation energy: −2.292 eV per atom, from bcc Ba (space group Im-3m), fcc Cu (space group Fm-3m), trigonal Se (space group P3_121) and F₂ molecules.", "Magnetism: no moments.", "r²SCAN had relaxed the crystal to 20.43 Å³ per atom.", "Band gap (B3LYP): 2.79 eV, direct, at Γ. On this structure r²SCAN's gap is 1.67 eV, and direct."]}, "run_times": {"this_calculation": ["r²SCAN single point, 4 runs (8 atoms): from 5 s (36 k-points) to 14 s (64 k-points, spin-polarised) on 4 vCPUs (AMD EPYC), summing to 36 s.", "r²SCAN relaxation (8 atoms, 64 k-points, 4 steps): 8 s on 4 vCPUs (AMD EPYC).", "B3LYP relaxation (8 atoms, 36 k-points, 6 steps): 56 s on 16 vCPUs (Intel Xeon).", "r²SCAN single point with band energies, 2 runs (8 atoms, 64 k-points): 5 s (bands at 3 k-points) and 8 s (bands at 58 k-points) on 4 vCPUs (AMD EPYC).", "B3LYP single point (8 atoms, 64 k-points): 17 s on 16 vCPUs (Intel Xeon).", "Together these used 23 vCPU-minutes."]}}